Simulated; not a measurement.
{"formula": "BaCa2MgTe4", "space_group": "Cmcm", "property": "effective masses", "method": {"name": "r²SCAN+rVV10 without spin–orbit coupling or phonons, as the bare bands' conductivity masses, averaged over each edge's carriers at 300 K", "program": "The DFT code and BoltzTraP2 26.3.1", "known_error": "In our tests against HSE06 with spin–orbit coupling, r²SCAN's mean masses were 8% off for the electrons of 12 semiconductors and 13% off for the holes of nine, which were mostly too light."}, "notes": ["A carrier's mass is the harmonic mean over directions.", "The distance to the next band is the least at one k-point, among the states within 0.1 eV of the edge.", "Spin–orbit coupling on its heavy atoms can change the masses markedly.", "Coordinates of k are in the reciprocal axes of the conventional cell.", "The remaining notes are on the crystal's structure and ground state.", "The gap in r²SCAN+rVV10 is typically 20 to 30% too narrow, by our tests.", "With spin–orbit coupling a gap in r²SCAN+rVV10 is usually too narrow, so it needn't be nearer the real one than the gap without."], "structure": {"cell": {"a": 4.57, "b": 15.316, "c": 15.656}, "sites": [["Ba", "4c", 0, 0.1226, 0.25], ["Ca", "8f", 0, 0.3723, 0.0535], ["Mg", "4c", 0, 0.8479, 0.25], ["Te", "4a", 0, 0, 0], ["Te", "4c", 0, 0.4501, 0.25], ["Te", "8f", 0, 0.2653, 0.616]], "relaxed_in": "r²SCAN+rVV10", "starting_structure": "a calculated one from the Alexandria database"}, "values": {"electron_mass_mₑ": 0.41, "electron_masses_by_direction_mₑ": {"along a": 0.26, "along b": 0.52, "along c": 0.63}, "electron_density_of_states_mass_mₑ": 0.43, "effective_density_of_conduction_states_at_300_K_per_cm3": 7.1e+18, "conduction_bottom_at": "zone-boundary point k = (0, 1, 0)", "distance_to_the_next_conduction_band_eV": 0.26, "hole_mass_mₑ": 0.62, "hole_masses_by_direction_mₑ": {"along c": 0.29, "along a": 1.4, "along b": 1.5}, "hole_density_of_states_mass_mₑ": 0.78, "effective_density_of_valence_states_at_300_K_per_cm3": 1.7e+19, "valence_top_at": "Γ", "distance_to_the_next_valence_band_eV": 0.07}, "ground_state": {"method": "r²SCAN+rVV10", "program": "dft", "energy_above_hull_meV_per_atom": 46, "magnetic_order": "none"}, "run_times": {"this_property": ["r²SCAN+rVV10 single point with band energies, 6 runs (16 atoms, 24 k-points): from 13 s (bands at 28 k-points) to 45 s (bands at 320 k-points) on 16 vCPUs (AMD EPYC), summing to 3.2 min.", "BoltzTraP2, band interpolation and Boltzmann transport (16 atoms, 7 bands, 585 irreducible k-points): 12 s on 4 vCPUs (AMD EPYC).", "Together these used 52 vCPU-minutes."]}}